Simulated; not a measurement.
{"formula": "ZnO2", "space_group": "Pa-3", "property": "Seebeck coefficient against doping and temperature", "of": {"carriers": "holes"}, "method": {"name": "Boltzmann equation at a constant relaxation time, on r²SCAN's bands with spin–orbit coupling", "program": "The DFT code and BoltzTraP2 26.3.1", "known_error": "In our only tests with gaps over 1 eV in r²SCAN, on three oxides and TiCoSb, whose gaps reach 2.2 eV, it fell short of all 14 measured coefficients, typically by a third."}, "notes": ["BoltzTraP2 interpolated the bands from 161 k-points that symmetry leaves distinct, and misses further points near the edges by about 2 meV.", "Each mass is that of one parabolic band with as many holes and the same conductivity or Seebeck coefficient.", "While one sign of carrier conducts, the coefficient depends on how the relaxation time changes with energy, and not on its length. The second set of values has scattering in proportion to the density of states, which in doped crystals missed measurements by more, nearly always falling short, and sometimes had the wrong sign.", "Doping only moves the Fermi level in the static crystal's bands, which is crude at 10²¹ per cm³. Phonon drag and polarons are left out, and whether the crystal can be so doped or so heated isn't calculated.", "The remaining notes are on the crystal's structure and ground state.", "The gap in r²SCAN is typically 20 to 30% too narrow, by our tests."], "caution": "Some of these results are doubtful; see the notes after them.", "values": {"net_doping_per_cm3": [1e+18, 1e+19, 1e+20, 1e+21], "seebeck_coefficient_microvolt_per_K": {"300 K": [625, 428, 236, 84], "600 K": [724, 526, 330, 154], "900 K": [788, 590, 394, 209]}, "seebeck_coefficient_with_scattering_by_density_of_states_microvolt_per_K": {"300 K": [571, 374, 188, 51], "600 K": [663, 465, 270, 94], "900 K": [716, 518, 321, 137]}, "conductivity_over_relaxation_time_1e18_per_ohm_m_s": {"300 K": [0.023, 0.23, 2.3, 22], "600 K": [0.022, 0.22, 2.2, 21], "900 K": [0.021, 0.21, 2.1, 20]}, "fermi_level_below_the_valence_band_top_eV": {"300 K": [-0.12, -0.06, 0.0, 0.12], "600 K": [-0.3, -0.18, -0.06, 0.1], "900 K": [-0.51, -0.33, -0.15, 0.06]}, "conductivity_mass_in_electron_masses": {"300 K": [1.2, 1.2, 1.2, 1.3], "600 K": [1.3, 1.3, 1.3, 1.3], "900 K": [1.3, 1.3, 1.4, 1.4]}, "seebeck_mass_in_electron_masses": {"300 K": [2.8, 2.8, 2.8, 2.9], "600 K": [3.0, 3.0, 3.0, 3.2], "900 K": [3.3, 3.3, 3.3, 3.5]}, "highest_power_factor_over_relaxation_time_1e10_W_per_m_K2_s": {"300 K": 17, "600 K": 51, "900 K": 88}, "doping_at_that_power_factor_per_cm3": {"300 K": 5e+20, "600 K": 1e+21, "900 K": 1e+21}, "seebeck_coefficient_at_that_power_factor_microvolt_per_K": {"300 K": 122, "600 K": 154, "900 K": 209}, "gap_of_these_bands_eV": 2.88}, "structure": {"cell": {"a": 4.873}, "sites": [["Zn", "4a", 0, 0, 0], ["O", "8c", 0.4122, 0.4122, 0.4122]], "relaxed_in": "r²SCAN", "starting_structure": "a calculated one from the Materials Project"}, "ground_state": {"method": "r²SCAN", "program": "dft", "energy_above_hull_meV_per_atom": 213, "magnetic_order": "none"}, "notes_on_the_results": {"notes": ["The bands have a gap of 2.88 eV, against a gap of 2.88 eV without spin–orbit coupling.", "Within 0.3 eV of their top, the valence bands have maxima at Γ (one valley, shared by 2 bands) and at Γ (one valley, 0.27 eV lower).", "The highest power factor is sought among the dopings of 10¹⁷ to 10²¹ per cm³ that give the coefficient the carriers' own sign, and leave the Fermi level within 0.5 eV of the gap. At 600 and 900 K it is still rising at one of those limits.", "The remaining notes are on the crystal's structure and ground state.", "Learned potentials relaxed some other structures of this formula and put them higher, and DFT didn't calculate them, so one may still be lower."]}, "run_times": {"this_property": ["r²SCAN+SOC single point with band energies, 3 runs (12 atoms, 5×5×5 k-mesh): from 12 s (bands at 35 k-points) to 29 s (bands at 119 k-points) on 16 vCPUs (Intel Xeon), summing to 57 s.", "BoltzTraP2, band interpolation and Boltzmann transport (12 atoms, 9 bands, 161 irreducible k-points): 5 s on 4 vCPUs (AMD EPYC).", "BoltzTraP2, band interpolation and search for valleys (12 atoms, 9 bands, 161 irreducible k-points): 3 s on 4 vCPUs (AMD EPYC).", "Together these used 16 vCPU-minutes."]}}